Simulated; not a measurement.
{"series": "Permittivity and gap: perovskite SrTiO₃ with n times 1 Ba for Sr, with its cations in a quasi-random order, as a (110) film at +2% biaxial strain", "what_changes": "the share", "about": "These values are gathered from the members' own records, and the series may have further members that aren't given here. A pair of members is compared in the methods that have both. The methods disagree on it if two put it in opposite orders, each by more than any stated margin, and it's otherwise too close to tell if one is within that margin. Signs are counted likewise. A percentage is null where the mean size is within the margin. Agreement between methods doesn't show that they're right.", "quantities": [{"quantity": "1000 over the static permittivity normal to the film", "methods_and_checks": [{"for": ["n = 0"], "about": "DFT in VASP at 0 K, in small ordered cells, from structures that the learned potential PET-MAD proposed. Each functional has its own relaxations. A ferroelectric cell's permittivity is that of one frozen domain. So a dopant or strain that makes it more polar can lower it here, and yet raise it at room temperature, by bringing the Curie point nearer. No such permittivity has a check against measurements. Of the checks against measurements that bear on such cells, r²SCAN+rVV10 passed 2 and missed 3, as the members' records say. Undoped SrTiO₃ is slightly ferroelectric here in r²SCAN+rVV10 and PBEsol, but not in the LDA, so a change that undoes this can raise its permittivity. The real crystal isn't polar even when cold, because of its ions' quantum motion, which is left out here."}, {"for": ["n = 1 in 4 formula units, Sr₃BaTi₄O₁₂", "n = 4 in 8 formula units, Sr₄Ba₄Ti₈O₂₄"], "about": "DFT in VASP at 0 K, in small ordered cells, from structures that the learned potential PET-MAD proposed. Each functional has its own relaxations. A ferroelectric cell's permittivity is that of one frozen domain. So a dopant or strain that makes it more polar can lower it here, and yet raise it at room temperature, by bringing the Curie point nearer. No such permittivity has a check against measurements. Of the checks against measurements that bear on such cells, r²SCAN+rVV10 passed 2 and missed 4, as the members' records say. It missed the check of changes with doping and alloying. A doped cell is one arrangement in one shape of cell, either of which can decide the sign of a change. Undoped SrTiO₃ is slightly ferroelectric here in r²SCAN+rVV10 and PBEsol, but not in the LDA, so a change that undoes this can raise its permittivity. The real crystal isn't polar even when cold, because of its ions' quantum motion, which is left out here."}], "members": [{"member": "n = 0", "note": "By formal charges, its ions' shifts give a polarisation in µC/cm² of 21.2 in r²SCAN+rVV10, 23.7 in PBEsol and 16.1 in the LDA. In the LDA a direction is too flat to resolve, so the value may be as low as 0. Its own record lists a doubt.", "r²SCAN+rVV10": 8.5, "PBEsol": 10.1, "LDA": 4.8}, {"member": "n = 1 in 4 formula units, Sr₃BaTi₄O₁₂", "note": "By formal charges, its ions' shifts give a polarisation in µC/cm² of 24.1 in r²SCAN+rVV10, 25.7 in PBEsol and 20.9 in the LDA. Its own record lists a doubt.", "r²SCAN+rVV10": 10.4, "PBEsol": 10.1, "LDA": 5.6}, {"member": "n = 4 in 8 formula units, Sr₄Ba₄Ti₈O₂₄", "note": "As the cell repeats, its added Ba atoms form an endless network of sites under 4 Å apart. By formal charges, its ions' shifts give a polarisation in µC/cm² of 26.1 in r²SCAN+rVV10, 26.9 in PBEsol and 22.3 in the LDA. Its own record lists a doubt.", "r²SCAN+rVV10": 14.1, "PBEsol": 13.1, "LDA": 7.5}], "agreement": {"margin": 0.3, "all methods": {"on_each_member's_sign": {"agree": 3, "disagree": 0}, "on_each_pair's_order": {"agree": 2, "disagree": 0, "too_close_to_tell": 1}}, "PBEsol against r²SCAN+rVV10": {"on_each_member's_sign": {"agree": 3, "disagree": 0}, "on_each_pair's_order": {"agree": 2, "disagree": 0, "too_close_to_tell": 1}, "mean_difference": 0.1, "mean_absolute_difference_as_percent_of_the_mean_size": 8.8, "mean_absolute_difference_in_changes_between_members_as_percent_of_their_mean_size": 46.4}, "LDA against r²SCAN+rVV10": {"on_each_member's_sign": {"agree": 3, "disagree": 0}, "on_each_pair's_order": {"agree": 3, "disagree": 0}, "mean_difference": -5.03, "mean_absolute_difference_as_percent_of_the_mean_size": 45.8, "mean_absolute_difference_in_changes_between_members_as_percent_of_their_mean_size": 51.8}}}, {"quantity": "1000 over the mean static permittivity", "methods_and_checks": [{"for": ["n = 0"], "about": "DFT in VASP at 0 K, in small ordered cells, from structures that the learned potential PET-MAD proposed. Each functional has its own relaxations. A ferroelectric cell's permittivity is that of one frozen domain. So a dopant or strain that makes it more polar can lower it here, and yet raise it at room temperature, by bringing the Curie point nearer. No such permittivity has a check against measurements. Of the checks against measurements that bear on such cells, r²SCAN+rVV10 passed 2 and missed 3, as the members' records say. Undoped SrTiO₃ is slightly ferroelectric here in r²SCAN+rVV10 and PBEsol, but not in the LDA, so a change that undoes this can raise its permittivity. The real crystal isn't polar even when cold, because of its ions' quantum motion, which is left out here."}, {"for": ["n = 1 in 4 formula units, Sr₃BaTi₄O₁₂", "n = 4 in 8 formula units, Sr₄Ba₄Ti₈O₂₄"], "about": "DFT in VASP at 0 K, in small ordered cells, from structures that the learned potential PET-MAD proposed. Each functional has its own relaxations. A ferroelectric cell's permittivity is that of one frozen domain. So a dopant or strain that makes it more polar can lower it here, and yet raise it at room temperature, by bringing the Curie point nearer. No such permittivity has a check against measurements. Of the checks against measurements that bear on such cells, r²SCAN+rVV10 passed 2 and missed 4, as the members' records say. It missed the check of changes with doping and alloying. A doped cell is one arrangement in one shape of cell, either of which can decide the sign of a change. Undoped SrTiO₃ is slightly ferroelectric here in r²SCAN+rVV10 and PBEsol, but not in the LDA, so a change that undoes this can raise its permittivity. The real crystal isn't polar even when cold, because of its ions' quantum motion, which is left out here."}], "members": [{"member": "n = 0", "note": "By formal charges, its ions' shifts give a polarisation in µC/cm² of 21.2 in r²SCAN+rVV10, 23.7 in PBEsol and 16.1 in the LDA. Its own record lists a doubt.", "r²SCAN+rVV10": 8.7, "PBEsol": 10.2, "LDA": 5.0}, {"member": "n = 1 in 4 formula units, Sr₃BaTi₄O₁₂", "note": "By formal charges, its ions' shifts give a polarisation in µC/cm² of 24.1 in r²SCAN+rVV10, 25.7 in PBEsol and 20.9 in the LDA. Its own record lists a doubt.", "r²SCAN+rVV10": 12.0, "PBEsol": 11.4, "LDA": 6.1}, {"member": "n = 4 in 8 formula units, Sr₄Ba₄Ti₈O₂₄", "note": "As the cell repeats, its added Ba atoms form an endless network of sites under 4 Å apart. By formal charges, its ions' shifts give a polarisation in µC/cm² of 26.1 in r²SCAN+rVV10, 26.9 in PBEsol and 22.3 in the LDA. Its own record lists a doubt.", "r²SCAN+rVV10": 16.5, "PBEsol": 15.0, "LDA": 8.5}], "agreement": {"margin": 0.3, "all methods": {"on_each_member's_sign": {"agree": 3, "disagree": 0}, "on_each_pair's_order": {"agree": 3, "disagree": 0}}, "PBEsol against r²SCAN+rVV10": {"on_each_member's_sign": {"agree": 3, "disagree": 0}, "on_each_pair's_order": {"agree": 3, "disagree": 0}, "mean_difference": -0.2, "mean_absolute_difference_as_percent_of_the_mean_size": 9.7, "mean_absolute_difference_in_changes_between_members_as_percent_of_their_mean_size": 38.5}, "LDA against r²SCAN+rVV10": {"on_each_member's_sign": {"agree": 3, "disagree": 0}, "on_each_pair's_order": {"agree": 3, "disagree": 0}, "mean_difference": -5.87, "mean_absolute_difference_as_percent_of_the_mean_size": 47.3, "mean_absolute_difference_in_changes_between_members_as_percent_of_their_mean_size": 55.1}}}, {"quantity": "the permittivity between fields of ±1 MV/cm normal to the film", "methods_and_checks": [{"for": ["n = 0"], "about": "DFT in VASP at 0 K, in small ordered cells, from structures that the learned potential PET-MAD proposed. Each functional has its own relaxations. Of the checks against measurements that bear on such cells, r²SCAN+rVV10 passed none and missed 1, as the members' records say."}, {"for": ["n = 1 in 4 formula units, Sr₃BaTi₄O₁₂", "n = 4 in 8 formula units, Sr₄Ba₄Ti₈O₂₄"], "about": "DFT in VASP at 0 K, in small ordered cells, from structures that the learned potential PET-MAD proposed. Each functional has its own relaxations. Of the checks against measurements that bear on such cells, r²SCAN+rVV10 passed none and missed 1, as the members' records say. A doped cell is one arrangement in one shape of cell, either of which can decide the sign of a change."}], "members": [{"member": "n = 0", "note": "The field switches it in every functional. Its own record lists a doubt.", "r²SCAN+rVV10": 251.0, "PBEsol": 282.0, "LDA": 230.0}, {"member": "n = 1 in 4 formula units, Sr₃BaTi₄O₁₂", "note": "The field switches it in the LDA. Its own record lists a doubt.", "r²SCAN+rVV10": 283.0, "PBEsol": 293.0, "LDA": 235.0}, {"member": "n = 4 in 8 formula units, Sr₄Ba₄Ti₈O₂₄", "note": "As the cell repeats, its added Ba atoms form an endless network of sites under 4 Å apart. The field switches it in the LDA. Its own record lists a doubt.", "r²SCAN+rVV10": 80.1, "PBEsol": 88.8, "LDA": 256.0}], "agreement": {"margin": 7.0, "all methods": {"on_each_member's_sign": {"agree": 3, "disagree": 0}, "on_each_pair's_order": {"agree": 0, "disagree": 2, "too_close_to_tell": 1}}, "PBEsol against r²SCAN+rVV10": {"on_each_member's_sign": {"agree": 3, "disagree": 0}, "on_each_pair's_order": {"agree": 3, "disagree": 0}, "mean_difference": 16.6, "mean_absolute_difference_as_percent_of_the_mean_size": 8.1, "mean_absolute_difference_in_changes_between_members_as_percent_of_their_mean_size": 11.0}, "LDA against r²SCAN+rVV10": {"on_each_member's_sign": {"agree": 3, "disagree": 0}, "on_each_pair's_order": {"agree": 0, "disagree": 2, "too_close_to_tell": 1}, "mean_difference": 35.6, "mean_absolute_difference_as_percent_of_the_mean_size": 39.9, "mean_absolute_difference_in_changes_between_members_as_percent_of_their_mean_size": 110.3}}}, {"quantity": "the gap, in eV", "methods_and_checks": [{"for": ["n = 0"], "about": "DFT in VASP at 0 K, in small ordered cells, from structures that the learned potential PET-MAD proposed. Each functional has its own relaxations, but for the hybrids and any G₀W₀, which are on the r²SCAN+rVV10 structures. Of the checks against measurements that bear on such cells, HSE06 passed 1 and missed none, as the members' records say."}, {"for": ["n = 1 in 4 formula units, Sr₃BaTi₄O₁₂", "n = 4 in 8 formula units, Sr₄Ba₄Ti₈O₂₄"], "about": "DFT in VASP at 0 K, in small ordered cells, from structures that the learned potential PET-MAD proposed. Each functional has its own relaxations, but for the hybrids and any G₀W₀, which are on the r²SCAN+rVV10 structures. Of the checks against measurements that bear on such cells, HSE06 passed 1 and missed none, as the members' records say. A doped cell is one arrangement in one shape of cell, either of which can decide the sign of a change."}], "members": [{"member": "n = 0", "note": "Its own record lists a doubt.", "r²SCAN+rVV10": 2.55, "PBEsol": 2.26, "LDA": 2.1, "HSE06": 3.68, "dielectric-dependent hybrid": 3.68}, {"member": "n = 1 in 4 formula units, Sr₃BaTi₄O₁₂", "note": "Its own record lists a doubt.", "r²SCAN+rVV10": 2.52, "PBEsol": 2.15, "LDA": 1.94, "HSE06": 3.64, "dielectric-dependent hybrid": 3.66}, {"member": "n = 4 in 8 formula units, Sr₄Ba₄Ti₈O₂₄", "note": "As the cell repeats, its added Ba atoms form an endless network of sites under 4 Å apart. Its own record lists a doubt.", "r²SCAN+rVV10": 2.63, "PBEsol": 2.23, "LDA": 2.0, "HSE06": 3.75, "dielectric-dependent hybrid": 3.79}], "agreement": {"margin": 0.02, "all methods": {"on_each_member's_sign": {"agree": 3, "disagree": 0}, "on_each_pair's_order": {"agree": 1, "disagree": 1, "too_close_to_tell": 1}}, "PBEsol against r²SCAN+rVV10": {"on_each_member's_sign": {"agree": 3, "disagree": 0}, "on_each_pair's_order": {"agree": 2, "disagree": 1}, "mean_difference": -0.353, "mean_absolute_difference_as_percent_of_the_mean_size": 13.8, "mean_absolute_difference_in_changes_between_members_as_percent_of_their_mean_size": 100.0}, "LDA against r²SCAN+rVV10": {"on_each_member's_sign": {"agree": 3, "disagree": 0}, "on_each_pair's_order": {"agree": 2, "disagree": 1}, "mean_difference": -0.553, "mean_absolute_difference_as_percent_of_the_mean_size": 21.6, "mean_absolute_difference_in_changes_between_members_as_percent_of_their_mean_size": 163.6}, "HSE06 against r²SCAN+rVV10": {"on_each_member's_sign": {"agree": 3, "disagree": 0}, "on_each_pair's_order": {"agree": 3, "disagree": 0}, "mean_difference": 1.12, "mean_absolute_difference_as_percent_of_the_mean_size": 43.8, "mean_absolute_difference_in_changes_between_members_as_percent_of_their_mean_size": 9.1}, "dielectric-dependent hybrid against r²SCAN+rVV10": {"on_each_member's_sign": {"agree": 3, "disagree": 0}, "on_each_pair's_order": {"agree": 2, "disagree": 0, "too_close_to_tell": 1}, "mean_difference": 1.14, "mean_absolute_difference_as_percent_of_the_mean_size": 44.5, "mean_absolute_difference_in_changes_between_members_as_percent_of_their_mean_size": 27.3}}}]}